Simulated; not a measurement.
{"formula": "CrNiRh2", "space_group": "Pmmm", "property": "relaxed structure and formation energy", "method": {"name": "r²SCAN", "program": "dft", "known_error": "On magnetic metals in our tests, it missed measured formation enthalpies by 0.08 eV per atom and volumes by 2% on average. Its competing phases and elements may have used any of our builds. Put on one zero, their energies agreed within 0.13 meV per atom in nine of ten, but about one magnetic run in fifty ended in another state."}, "notes": ["A learned potential took the relaxation's first steps, and DFT finished it. No distortion of lower symmetry was looked for, except any that an order of spins or orbitals brings, so the crystal may be unstable against one.", "The hull is built from a list of measured and predicted phases of these elements, in the same method. Most of those were relaxed by a learned potential and then loosely by DFT, which in a few left the potential's cell as it was.", "In our tests the cohesive energies of 22 transition metals missed by 0.4 eV per atom on average, and a compound carries its elements' errors in proportion.", "The states at the Fermi level are averaged over about 0.1 eV.", "The formation energy is relative to antiferromagnetic bcc Cr, ferromagnetic fcc Ni and fcc Rh.", "Our list of phases has no other structure of this formula, so none was compared.", "r²SCAN puts the magnetic metals Cr, Fe and Co too low in energy beside many of their compounds, so one that has been made can seem unstable, most of all where that element is among its competing phases. In our tests, the formation energies of CoSb, Co₂P, Zr₂Co, HfCo₂, FeGe, FeSi and Cr₃Si lay about 0.1 to 0.2 eV per atom above measured ones, but those of Pt's alloys with Cr or Fe (CrPt₃, FePt, FePt₃ and Fe₃Pt) lay about as far below.", "r²SCAN can give a metal moments that are too large, or that the real one lacks, and can choose the wrong order."], "values": {"formation_energy_eV_per_atom": -0.052, "energy_above_hull_meV_per_atom": 63, "cohesive_energy_eV_per_atom": 4.81, "band_gap_eV": 0.0, "states_at_fermi_level_per_eV_per_atom": 1.13, "unenhanced_sommerfeld_coefficient_mJ_per_K2_per_mol_of_atoms": 2.66, "density_g_per_cm3": 10.27, "volume_Å3_per_atom": 12.8, "magnetic_order": "antiferromagnetic", "kind_of_order_is_decided_in_this_method": true, "net_moment_μB_per_formula_unit": 0.0, "dimensions_of_bonding": 3, "is_polar": false, "nearest_neighbours_Å": {"Ni–Rh": 2.6, "Cr–Rh": 2.61}, "neighbours": {"Cr": "8 Rh at 2.61 Å, 2 Ni at 2.66 Å and 2 Cr at 2.67 Å [cuboctahedron]", "Ni": "8 Rh at 2.60 Å, 2 Cr at 2.66 Å and 2 Ni at 2.67 Å [cuboctahedron]", "Rh": "4 Ni at 2.60 Å, 4 Cr at 2.61 Å and 4 Rh (1 at 2.63, 2 at 2.67 and 1 at 2.69 Å) [cuboctahedron]"}, "lowest_mixture_of_other_formulas": [{"formula": "CrRh3", "space_group": "Pm-3m", "share_of_atoms": 0.5, "formation_energy_eV_per_atom": -0.155, "structure_is_from": "the Materials Project"}, {"formula": "CrRh", "space_group": "P4/mmm", "share_of_atoms": 0.25, "formation_energy_eV_per_atom": -0.15, "structure_is_by_analogy": true}, {"formula": "Ni", "share_of_atoms": 0.25}], "energy_above_that_mixture_meV_per_atom": 63}, "structure": {"cell": {"a": 2.673, "b": 3.599, "c": 5.32}, "sites": [["Cr", "1a", 0, 0, 0], ["Ni", "1c", 0, 0, 0.5], ["Rh", "2t", 0.5, 0.5, 0.2525]], "relaxed_in": "r²SCAN", "before_relaxation": {"source": "a calculated one from the Alexandria database", "space_group": "Pmmm", "cell": {"a": 2.669, "b": 3.599, "c": 5.354}, "sites": [["Cr", "1a", 0, 0, 0], ["Ni", "1c", 0, 0, 0.5], ["Rh", "2t", 0.5, 0.5, 0.2495]]}}, "run_times": {"relaxation_and_ground_state": ["The learned potential PET-OMat, first guess at the structure, which DFT may not use (4 atoms): 11 s on 4 vCPUs (Intel Xeon).", "r²SCAN single point, 4 runs (spin-polarised): from 43 s (8 atoms, 300 k-points, light settings) to 92 s (4 atoms, 180 k-points) on 4 vCPUs (Intel Xeon), summing to 4.0 min.", "r²SCAN single point (16 atoms, 160 k-points, spin-polarised, light settings): 12 s on 16 vCPUs (AMD EPYC).", "r²SCAN relaxation, 8 runs (spin-polarised): from 6 s (4 atoms, 700 k-points, 7 steps) to 46 s (4 atoms, 4,032 k-points, 5 steps) on 16 vCPUs, summing to 3.0 min.", "r²SCAN single point, 14 runs (light settings): from 11 s (4 atoms, 600 k-points) to 46 s (8 atoms, 330 k-points, spin-polarised) on 4 vCPUs (Intel Xeon), summing to 5.7 min.", "r²SCAN single point, 4 runs (spin-polarised): from 8 s (16 atoms, 160 k-points, light settings) to 48 s (8 atoms, 2,016 k-points) on 16 vCPUs, summing to 2.0 min.", "r²SCAN single point with band energies (8 atoms, 2,016 k-points, bands at 332 k-points, spin-polarised): 20 s on 16 vCPUs (AMD EPYC).", "Together these used 2.1 vCPU-hours."]}}